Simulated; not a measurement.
{"formula": "CdZrF6", "space_group": "Fm-3m", "property": "quasiparticle band gap", "method": {"name": "G₀W₀ from r²SCAN with the DFT code's correction for the incomplete basis, without phonons or spin–orbit coupling, but for the values that name the coupling", "program": "The DFT code, with the basis correction from", "known_error": "In our tests on 12 compounds of Cd, G₀W₀ from r²SCAN with the basis correction and the self-energy's diagonal alone missed 12 measured band gaps by 0.1 eV on average (by 4% in the median) and by 0.3 at worst, and was too wide in 5 and too narrow in 7. Spin–orbit coupling was included in those tests. We have no test on halides of early transition metals. No compound in those tests contains F, or has a measured gap over 2.58 eV, so the error may be larger here."}, "notes": ["For the gap with spin–orbit coupling, each band edge is moved as the coupling moves it in r²SCAN.", "Excitons absorb light below this gap: in our calculations on halides by 0.1 eV in a network with a narrow gap, as in PbI₂, and by 0.5 to 2.3 eV where the gap is wide or the complexes are separate, as in NaCl, LiF and Cs₂TiBr₆."], "structure": {"cell": {"a": 8.463}, "sites": [["Cd", "4a", 0, 0, 0], ["Zr", "4b", 0.5, 0.5, 0.5], ["F", "24e", 0.2621, 0, 0]], "relaxed_in": "r²SCAN", "starting_structure": "a calculated one from the Open Quantum Materials Database"}, "values": {"band_gap_eV": 10.55, "gap_type": "indirect", "valence_top_at": "L", "conduction_bottom_at": "Γ", "least_direct_gap_eV": 10.74, "least_direct_gap_at": "Γ", "numerical_error_eV": 0.37, "quasiparticle_weight_at_valence_top": 0.81, "quasiparticle_weight_at_conduction_bottom": 0.88, "gap_between_the_same_states_in_r²SCAN_eV": 6.84, "gap_between_the_same_states_with_bare_exchange_eV": 17.6, "band_gap_with_spin_orbit_eV": 10.51, "least_direct_gap_with_spin_orbit_eV": 10.73}, "ground_state": {"method": "r²SCAN", "program": "dft", "energy_above_hull_meV_per_atom": 37, "band_gap_eV": 6.84, "magnetic_order": "none"}, "notes_on_the_results": {"notes": ["On 64 k-points, with the screening and the empty bands cut off at 100 eV, G₀W₀'s gap is an unconverged 9.63 eV between the final edge states. Extrapolating the mesh, from 16 and 64 points, changes that by −0.01 eV. The DFT code's own correction for the incomplete basis, taken from two further runs on that finer mesh, one without it and one with it and with the program's own choice of bands and screening cutoff, changes it by +0.92 eV. The numerical error is about ±0.37 eV, mostly from the basis. The basis's share of that error isn't measured for this crystal, but is taken as 40% of the correction, and at least 0.25 eV.", "Leaving out phonons usually makes so wide a gap wider than the real one, but G₀W₀ itself can fall short here, and the two errors then partly cancel: against measured gaps with the phonons' narrowing removed, G₀W₀ from r²SCAN (with an extrapolated basis) was 0.3 eV too narrow in MgO and 0.9 in LiF.", "The compact d levels of Cd converge very slowly with the basis in GW, so where they form a band edge, the gap rests on the DFT code's correction for that basis, and may be off by a few tenths of an eV. Its accuracy isn't established for Cd, where the error may be larger.", "As is usual, this G₀W₀ takes only the self-energy's diagonal, and linearises the quasiparticle equation. The weights Z are from the runs without the basis correction.", "The DFT code gives the quasiparticle levels and their correction for the basis, and our own scripts extrapolate them in k-points and interpolate them onto a denser mesh of k-points."]}, "run_times": {"this_property": ["G₀W₀@r²SCAN quasiparticle energies with their ground state, 2 runs (8 atoms, 381 bands, 100 eV screening cutoff): 9 s (16 k-points) and 25 s (4×4×4 k-mesh) on 4 vCPUs (Intel Xeon).", "r²SCAN single point with band energies (8 atoms, 4×4×4 k-mesh, bands at 4 k-points): 5 s on 4 vCPUs (Intel Xeon).", "G₀W₀@r²SCAN quasiparticle energies without the basis correction, with their ground state (8 atoms, 4×4×4 k-mesh, 381 bands, 100 eV screening cutoff): 42 s on 4 vCPUs (Intel Xeon).", "G₀W₀@r²SCAN quasiparticle energies with the basis correction, with their ground state (8 atoms, 4×4×4 k-mesh, 248 bands, 100 eV screening cutoff): 40 s on 4 vCPUs (Intel Xeon).", "r²SCAN+SOC single point with band energies (8 atoms, 4×4×4 k-mesh, with a search for the band edges over many further k-points): 10 s on 16 vCPUs (Intel Xeon).", "Together these used 11 vCPU-minutes."]}}